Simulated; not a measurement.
{"formula": "Sr2Pd2Ga", "space_group": "C2/c", "property": "orbital make-up of the electronic states", "method": {"name": "r²SCAN, with Löwdin's projections of the states", "program": "our DFT code", "known_error": "In our tests on 61 crystals, our DFT code and VASP agreed within 0.05 eV on a centre and 1 point on a share nine times in ten, but another choice of orbitals often changes a share by 10 to 60% of itself, and typically moves a centre by 0.1 eV, or by 0.3 for an early metal's d and 0.7 for a metal's p."}, "notes": ["Our DFT code projects the states on free atoms' orbitals, made orthogonal by Löwdin's method, and our own script averages over energy, so counts and shares are approximate.", "A shell's centre is the mean energy of the middle 80% of its filled states, over all its element's atoms, and its marks are the means around their 10% and 90% points. Its count includes its share of the bonds, so a formally empty shell has one too.", "Energies are from the Fermi level, and states are counted down to −12 eV, or −17 for Ga 4s and Ga 4p. A shell may have gaps between its marks, so its centre is a mean and needn't be a level. Weight in a distant band can pull a mark far out, and the centre too.", "Densities of states are of both spins, and are converged to about 5%, except beside narrow peaks and in dips. Those at the Fermi level are averaged over about 0.1 eV, so beside a steep edge they take in its tail.", "The rest of the states lies in shells that aren't named, such as most elements' outer s, or in no orbital, as between the atoms. Most metals' empty p shells aren't projected on, so their neighbours' counts and shares take in part of that weight.", "The empty d shell of Sr is projected on for the shares, and not for the counts.", "The d shell of Sr is wide enough to take in part of the neighbours' states, so its weight at the Fermi level can be too high."], "values": {"filled_shells": {"Pd 4d": {"electrons_per_atom": 9.5, "centre_eV": -3.08, "lower_mark_eV": -3.9, "upper_mark_eV": -2.2}, "Ga 4s": {"electrons_per_atom": 1.5, "centre_eV": -6.17, "lower_mark_eV": -7.4, "upper_mark_eV": -1.4}, "Ga 4p": {"electrons_per_atom": 2.7, "centre_eV": -2.16, "lower_mark_eV": -4.1, "upper_mark_eV": -0.3}}, "states_at_the_fermi_level_per_eV_per_atom": 0.23, "mean_states_per_eV_per_atom_in_ranges_from_the_fermi_level": {"−1.5 to 0 eV": 0.39, "−0.3 to 0 eV": 0.35, "0 to 0.3 eV": 0.29, "0 to 1.5 eV": 0.54}, "shares_at_the_fermi_level_percent": {"Sr 4d": 31, "Ga 4p": 31, "Pd 4d": 14, "Ga 4s": 2, "the rest": 21}, "states_at_the_fermi_level_per_eV_per_atom_of_its_element": {"Sr 4d": 0.18, "Pd 4d": 0.08, "Ga 4s": 0.028, "Ga 4p": 0.34}}, "structure": {"cell": {"a": 10.186, "b": 6, "c": 8.038, "beta": 102.44}, "sites": [["Sr", "8f", 0.15, 0.1319, 0.1485], ["Pd", "8f", 0.1251, 0.3707, 0.5037], ["Ga", "4e", 0, 0.6184, 0.25]], "relaxed_in": "r²SCAN", "starting_structure": "a calculated one from the Alexandria database"}, "ground_state": {"method": "r²SCAN", "program": "our DFT code", "energy_above_hull_meV_per_atom": 0, "magnetic_order": "none"}, "notes_on_the_results": {"notes": ["Within 1.5 eV of the Fermi level the density of states, per eV and atom and averaged over about 0.1 eV, is highest (0.66) at +0.65 eV. Within 1.5 eV of the Fermi level it is lowest (0.22) at +0.05 eV."]}, "run_times": {"this_property": ["Our DFT code, r²SCAN single point with density of states, 2 runs (10 atoms, 245 k-points, 1,521-point k-mesh for the density of states): 47 to 50 s each on 16 vCPUs (AMD EPYC).", "Of these, the runs added for the analysis of the shells (methods run: r²SCAN) used 13 vCPU-minutes.", "Of these, the runs added for the analysis of the Fermi level (methods run: r²SCAN) used 13 vCPU-minutes.", "A calculation may also rest on runs that weren't added for it."]}}